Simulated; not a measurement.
{"formula": "CeUSbN2", "space_group": "I4mm", "property": "plasma frequency and Fermi velocity", "method": {"name": "r²SCAN", "program": "The DFT code and BoltzTraP2 26.3.1", "known_error": "In our tests on 28 metals, its plasma frequencies missed the measured ones by 13% in the median and were mostly too high, most of all in the magnets Fe and FeSn, at 1.7 and 2.6 times the measured."}, "notes": ["BoltzTraP2 interpolated the bands from 1683 irreducible k-points. The sums over the Fermi surface are at 300 K, without spin–orbit coupling. The plasma frequency is Drude's, unscreened. All electrons are taken to have one mean free path λ, which isn't calculated. Correlations that make electrons heavier are left out.", "In reality an actinide's 5f bands are much changed by spin–orbit coupling and by correlation, which are left out, so these figures are only a rough guide wherever those bands reach the Fermi level.", "These are the figures of the magnetic order that is given, and can change much with that order.", "Where Ce's 4f states lie at the Fermi level, their correlation can make the real velocity and plasma frequency far lower.", "The remaining notes are on the crystal's structure and ground state.", "r²SCAN leaves the 4f electron of trivalent Ce at the Fermi level, which can make an insulator a metal. A partly filled 4f shell has several states in r²SCAN, and a calculation can end in one that is up to 0.1 eV per atom above the lowest.", "A partly filled 5f shell has several states in r²SCAN, and a calculation can end in one that is up to 0.1 eV per atom above the lowest, with another gap and another ranking of the magnetic orders. In our tests, r²SCAN's volumes for metals with moments on uranium ran from 4% too small to 7% too large. In our tests against measurement, r²SCAN bound U₂N₃ too strongly, by 0.12 to 0.15 eV per atom, though it had UN's formation energy right.", "DFT can miss strong correlation in the 5f bands of uranium, so the real states at the Fermi level may be quite different.", "The ground state's two gaps alone don't show whether spin–orbit coupling has inverted the bands.", "r²SCAN can give a metal moments that are too large, or that the real one lacks, and can choose the wrong order."], "caution": "Some of these results are doubtful; see the notes after them.", "values": {"plasma_frequency_eV": 0.4, "rms_fermi_velocity_1e5_m_per_s": 2.0, "resistivity_times_mean_free_path_1e-16_ohm_m2": 752, "lowest_plasma_frequency_eV": 0.09, "highest_plasma_frequency_eV": 0.48, "resistivity_times_mean_free_path_along_best_axis_1e-16_ohm_m2": 523, "resistivity_times_mean_free_path_along_worst_axis_1e-16_ohm_m2": null}, "structure": {"cell": {"a": 3.907, "c": 12.713}, "sites": [["Ce", "2a", 0, 0, 0], ["U", "2a", 0, 0, 0.3192], ["Sb", "2a", 0, 0, 0.6597], ["N", "4b", 0, 0.5, 0.3993]], "relaxed_in": "r²SCAN", "starting_structure": "a calculated one from the Alexandria database"}, "ground_state": {"method": "r²SCAN", "program": "dft", "energy_above_hull_meV_per_atom": 0, "magnetic_order": "antiferromagnetic"}, "notes_on_the_results": {"notes": ["The plasma frequency is 0.48 eV in the ab plane and 0.09 along c, with a root mean square of 0.40. On their own k-mesh, these sums have 0.029 states per eV and atom at the Fermi level.", "The resistivity times λ is 523 × 10⁻¹⁶ Ω m² in the ab plane and 6100 along c, with a harmonic mean of 752. A product of over 999 isn't given as a value, since it is only rough, and the k-mesh's noise can make it far too low.", "A plasma frequency under 0.2 eV may be mostly the k-mesh's noise.", "In this method it has few carriers, whose number rests on a slight overlap of the bands, so these figures are only rough.", "The remaining notes are on the crystal's structure and ground state.", "The ground state's moments on uranium are the spins alone, without the orbital moments that spin–orbit coupling brings. The real moments on uranium, and their order, may be quite different, and in many such metals they vanish.", "The ground state's bands, in r²SCAN, touch or overlap only slightly, and that functional can close a real gap."]}, "run_times": {"this_property": ["r²SCAN single point with band energies, 11 runs (10 atoms, 486 k-points, spin-polarised): from 27 s (bands at 126 k-points) to 2.6 min (bands at 320 k-points) on 16 vCPUs (Intel Xeon), summing to 15 min.", "BoltzTraP2, band interpolation and Boltzmann transport, 5 runs (10 atoms, 22 bands): from 9 s (56 irreducible k-points) to 31 s (1,683 irreducible k-points) on 4 vCPUs (AMD EPYC), summing to 72 s.", "Together these used 4.1 vCPU-hours."]}}